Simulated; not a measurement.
{"formula": "Ta5VC6", "space_group": "C2/m", "property": "vacancy", "of": {"defect": "Ta vacancy", "site": ["Ta", "2a", 0, 0, 0], "charge": 0}, "method": {"name": "r²SCAN supercell, relaxed in a fixed cell", "program": "dft", "known_error": "In 25 pure metals the vacancy's energy was 0.3 eV from the measured one on average and up to 1.1 eV off; no alloy or metallic compound was checked, and of magnetic compounds only two oxides, whose O vacancies were 0.3 and 0.9 eV too high."}, "notes": ["It is in an antiferromagnetic supercell of 72 atoms that repeats every 9.4 Å.", "In the compound the chemical potential of Ta is at most its element's, and wherever it is lower, the vacancy costs less by as much.", "An element's sites are numbered in the order in which the structure lists them.", "The values leave out spin–orbit coupling.", "The remaining notes are on the crystal's structure and ground state.", "r²SCAN can give a metal moments that are too large, or that the real one lacks, and can choose the wrong order."], "structure": {"cell": {"a": 5.424, "b": 9.405, "c": 5.418, "beta": 109.38}, "sites": [["Ta", "2a", 0, 0, 0], ["Ta", "4g", 0, 0.337, 0], ["Ta", "4h", 0, 0.1658, 0.5], ["V", "2d", 0, 0.5, 0.5], ["C", "4i", 0.2518, 0, 0.7478], ["C", "8j", 0.2488, 0.3339, 0.7489]], "relaxed_in": "r²SCAN", "starting_structure": "a calculated one from the Alexandria database"}, "values": {"formation_energy_with_its_atom_put_in_its_element_eV": 3.93, "the_same_with_no_atom_moved_eV": 4.79, "element_as": "bcc Ta (space group Im-3m)", "change_of_net_moment_muB": 1.3}, "ground_state": {"method": "r²SCAN", "program": "dft", "energy_above_hull_meV_per_atom": 19, "magnetic_order": "antiferromagnetic"}, "notes_on_the_results": {"notes": ["Of the sites that DFT relaxed, the cheapest is Ta1.", "Relaxing moves the nearest atoms: 6 C by 0.04 Å outwards.", "A learned potential (PET-OMat) gave DFT its first guesses, and found no other low minimum by pushing the atoms around this vacancy. 18 further starting structures for DFT had two opposite C inside the vacancy as a dimer, which published calculations find lowest in rock-salt carbides of Ti, Zr, Hf and V, though not of Nb or Ta (Smirnova et al., arXiv:2310.04841). Those gave no lower form. Also relaxed: Ta2 from its first guess, 0.08 eV higher (its largest move is Ta's 0.11 Å); Ta3 from its first guess, 0.47 eV higher (its largest move is Ta's 0.12 Å); Ta2 from a starting structure with a dimer, 3.71 eV higher (its largest move is C's 2.66 Å and its shortest new contact is C–C at 1.49 Å); Ta2 from a starting structure with a dimer, 3.73 eV higher; Ta3 from a starting structure with a dimer, 3.74 eV higher; Ta3 from a starting structure with a dimer, 3.79 eV higher; Ta3 from a starting structure with a dimer, 3.86 eV higher; Ta2 from a starting structure with a dimer, 3.87 eV higher; Ta2 from a starting structure with a dimer, 3.92 eV higher; Ta1 from a starting structure with a dimer, 4.02 eV higher; Ta3 from a starting structure with a dimer, 4.05 eV higher; Ta2 from a starting structure with a dimer, 4.05 eV higher; and 4 more. Part of that comparison is only on the relaxation's coarser k-points."]}, "run_times": {"this_property": ["The learned potential PET-OMat, relaxations of a supercell with a vacancy (71 atoms, 3 defect positions): 44 s on 16 vCPUs (Intel Xeon).", "r²SCAN relaxation in a fixed cell, 22 runs (3×3×3 k-mesh, spin-polarised): from 57 s (71 atoms, 7 steps) to 8.3 min (71 atoms, 8 steps) on 16 vCPUs, summing to 98 min.", "r²SCAN single point, 7 runs (spin-polarised): from 20 s (24 atoms, 81 k-points) to 14 min (71 atoms, 180 k-points) on 16 vCPUs, summing to 28 min.", "Together these used 34 vCPU-hours.", "Its runs, timed or not, include those on the perfect crystal, but not any shared ones behind its element's energy."]}}